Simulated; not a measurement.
{"formula": "MgHf2O5", "space_group": "Cmcm", "property": "point defect", "of": {"defect": "F on O's site", "site": ["O", "8f", 0, 0.0491, 0.1136]}, "method": {"name": "HSE06 supercell at one k-point, with the atoms held where r²SCAN left them after a search in PBEsol, and corrected for its size", "program": "VASP 6.6.1, with our DFT code for the band gap and the permittivities, and pydefect 0.10.1 for the correction", "known_error": "Twenty donors' levels were 0.13 eV from measured ones on average, but the eight deeper than 0.1 eV were 0.3 off and the worst 1.2."}, "notes": ["VASP then ran HSE06 on four of the defect's structures and on the perfect cell, with the atoms held. Those are the states that were stable in r²SCAN or might become so, and the hybrid hasn't tested any other charge. The valence-band top is the perfect cell's highest level, moved by r²SCAN's step from its k-point to the true top, and the gap of 6.5 eV is HSE06's by our DFT code. These values leave out spin–orbit coupling, which hardly changes the ground state's gap.", "Only the nearest neighbours are listed, so longer bonds may be left out.", "The remaining notes are on the crystal's structure and ground state.", "The gap in r²SCAN is typically 20 to 30% too narrow, by our tests."], "caution": "Some of these results are doubtful; see the notes after them.", "structure": {"cell": {"a": 3.953, "b": 10.297, "c": 10.407}, "sites": [["Mg", "4c", 0, 0.1854, 0.25], ["Hf", "8f", 0, 0.1369, 0.5684], ["O", "4c", 0, 0.7717, 0.25], ["O", "8f", 0, 0.0491, 0.1136], ["O", "8f", 0, 0.3063, 0.0672]], "relaxed_in": "r²SCAN", "starting_structure": "a guess, made by putting other elements into another crystal's structure, and relaxing or resizing it with learned potentials"}, "values": {"host_band_gap_eV": 6.45, "stable_charges": null, "transition_levels": [{"charges": "+1/0", "above_valence_band_eV": null, "below_conduction_band_eV": null}, {"charges": "0/-1", "above_valence_band_eV": null, "below_conduction_band_eV": null}]}, "ground_state": {"method": "r²SCAN", "program": "our DFT code", "energy_above_hull_meV_per_atom": 42, "magnetic_order": "none"}, "notes_on_the_results": {"notes": ["Charges from +1 to −1 were calculated, in a supercell of 80 atoms whose images lie 10.3 Å apart. There, at one mean-value k-point, away from Γ, VASP relaxed 14 defect structures with PBEsol, and then, with r²SCAN, the best at each charge that the defect held. A relaxation stops, often at its first step in the second functional, once it is predicted to gain under 4 meV more in the first or 8 meV in the second, and that gain is counted. One that runs out of steps may have up to 50 meV left. The size correction (after Kumagai and Oba) uses a static permittivity of 11.0 to 13.0 by axis. Of three sites it is on the one that is lowest at a charge of +1, by 0.14 and 0.58 eV in PBEsol. Its other charges were started only there, and on another site its levels may differ.", "As the Fermi level rises through the gap, the defect's charge seems to go from +1 to 0, then −1. (+1/0) isn't settled: at a charge of 0, the study in r²SCAN, with self-interaction taken out, traps its electron, and the hybrid binds it less than that study does, and by under 0.6 eV if at all, on a structure from that study. Whatever that state's energy, the charges +1 and −1 cross 5.86 eV above the valence-band top and 0.59 eV below the conduction-band bottom, so the donor level is at least that deep. (0/−1) isn't settled: at a charge of 0, the study in r²SCAN, with self-interaction taken out, traps its electron, and the hybrid binds it less than that study does, and by under 0.6 eV if at all, on a structure from that study. The charge of −1 may not be stable at all, since the state at a charge of 0 may lie lower.", "Counting from the valence-band top, the study from r²SCAN's energies, in the same gap, has (+1/0) at 5.46 eV; (0/−1) unsettled at 6.05 eV. That study's energy at a charge of 0 isn't plain r²SCAN's, whose self-interaction tends to spread a carrier. The trapped electron's energy is taken from its orbital, as calculated in the same structure without that carrier.", "At a charge of +1, it has 1 Mg at 2.08 Å and 2 Hf at 2.11 to 2.31 Å, where O had 2 Hf at 1.97 to 2.10 Å and 1 Mg at 2.00 Å. At a charge of −1, it has 1 Mg at 2.13 Å and 2 Hf at 2.19 to 2.39 Å, where O had 2 Hf at 1.97 to 2.10 Å and 1 Mg at 2.00 Å, and lies 1.1 Å off the site.", "With self-interaction taken out, the study in r²SCAN traps an electron 1.00 eV from the conduction-band bottom, at a charge of 0. Methods can differ by half an eV or more on such a carrier, even on one structure.", "These further numbers aren't settled. A state at a charge of 0 isn't counted, since a carrier is bound less than in r²SCAN with its self-interaction taken out. If it is counted, then by HSE06's own states, at +1, 0 and −1, (+1/0) lies 0.60 eV below the conduction-band bottom, and (0/−1) lies 0.59 eV below the conduction-band bottom.", "HSE06 often makes so wide a gap too narrow, by a few tenths of an eV or, in the widest, by over 2 eV, so levels may lie further from one edge or both than is given, and one just inside the true gap may be missed."]}, "run_times": {"this_property": ["Our DFT code, r²SCAN single point (16 atoms, 48 k-points): 11 s on 4 vCPUs (AMD EPYC).", "Our DFT code, HSE06 single point with band energies (16 atoms, 24 k-points, bands at 2 k-points): 48 s on 16 vCPUs (AMD EPYC).", "Our DFT code, r²SCAN single point with band energies (16 atoms, 96 k-points, bands at 4 k-points): 11 s on 4 vCPUs (AMD EPYC).", "Our DFT code, r²SCAN DFPT Γ-point phonons, permittivity and Born charges with their ground state (16 atoms, 48 k-points, further k-points of its own for the field's response): 34 s on 16 vCPUs (AMD EPYC).", "pydefect, finite-size charge corrections, 21 runs: 2 to 4 s each on 4 vCPUs (AMD EPYC), summing to 61 s.", "Its runs, timed or not, include those on the perfect crystal, and the semilocal search for the defect's structures."]}}